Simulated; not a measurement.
{"formula": "Y2Zn15Al2", "space_group": "R-3m", "property": "electric field gradients and quadrupole couplings", "method": {"name": "r²SCAN", "program": "dft", "known_error": "In our tests on 74 crystals, 83 quadrupole couplings of various elements lay typically 10% from the measured ones, and within 25% four times in five, though small ones can be far off."}, "notes": ["The gradients are for atoms at rest. Vzz is the tensor's principal value of largest size. A coupling is the size of eQVzz/h, for the isotope's tabulated quadrupole moment Q (Stone, IAEA, INDC(NDS)-0833, 2021). A site's number counts its element's sites in the structure's order."], "caution": "Some of these results are doubtful; see the notes after them.", "values": {"sites": {"Y": {"Vzz_1e21_V_per_m2": 0.65, "asymmetry": 0.0}, "Zn1": {"Vzz_1e21_V_per_m2": -1.21, "asymmetry": 0.64, "isotope": "67Zn", "quadrupole_coupling_size_MHz": 3.55, "highest_NQR_line_MHz": 0.998}, "Zn2": {"Vzz_1e21_V_per_m2": 2.95, "asymmetry": 0.94, "isotope": "67Zn", "quadrupole_coupling_size_MHz": 8.69, "highest_NQR_line_MHz": 2.32}, "Zn3": {"Vzz_1e21_V_per_m2": 1.2, "asymmetry": 0.23, "isotope": "67Zn", "quadrupole_coupling_size_MHz": 3.54, "highest_NQR_line_MHz": 1.05}, "Al": {"Vzz_1e21_V_per_m2": -2.08, "asymmetry": 0.0, "Vzz_axis": "along c (towards a neighbouring Al)", "isotope": "27Al", "quadrupole_coupling_size_MHz": 7.36, "highest_NQR_line_MHz": 2.21}}}, "structure": {"cell": {"a": 8.904, "c": 12.961}, "sites": [["Y", "6c", 0, 0, 0.337], ["Zn", "9d", 0.5, 0, 0.5], ["Zn", "18f", 0.299, 0, 0], ["Zn", "18h", 0.1619, 0.8381, 0.487], ["Al", "6c", 0, 0, 0.1001]], "relaxed_in": "r²SCAN", "starting_structure": "a calculated one from the Alexandria database"}, "ground_state": {"method": "r²SCAN", "program": "dft", "energy_above_hull_meV_per_atom": 2, "magnetic_order": "none"}, "notes_on_the_results": {"notes": ["By Löwdin's projections, Al's p orbital along the axis of Vzz holds 1.04 electrons, and the two across it 1.14 each on average. These counts move charge from anions to cations, so they compare only between sites with like neighbours, and to about 0.03 electron. In our tests an imbalance of under 0.2 electron followed the gradient poorly.", "At Y, Zn1, Zn2 and Zn3, a coarser mesh of k-points may change the gradient by up to a quarter, or by 0.04 × 10²¹ V/m² where it is small.", "Where the asymmetry is near 1, Vzz's sign and axis say little."]}, "run_times": {"this_property": ["r²SCAN single point with electric field gradients, 2 runs (19 atoms): 17 s (400 k-points) and 21 s (686 k-points) on 16 vCPUs (AMD EPYC).", "r²SCAN single point (19 atoms, 400 k-points): 24 s on 16 vCPUs (AMD EPYC).", "Together these used 17 vCPU-minutes."]}}